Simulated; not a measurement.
{"formula": "Li4Mn3HfS8", "space_group": "R-3m", "property": "Bader charges", "method": {"name": "r²SCAN, with Bader's analysis of the density", "program": "our DFT code", "known_error": "In our tests on over 100 crystals, our DFT code's and VASP's mean charges of an element differed by 0.01 e in the median, and by about 0.3 e at most, in perchlorates, where our DFT code's match a calculation with all the electrons."}, "notes": ["Sites are numbered by element in the order of the structure's list, and are given only where an element's atoms differ by 0.05 e or more.", "A range is over the atoms of one site, which the magnetic order or its distortion makes unlike.", "A Bader charge is not an oxidation state: in a salt it's usually smaller, and in an alloy it also counts how the atoms share the space.", "Our own script averages the atoms' charges, and gives any maximum of the density on a bond between two like atoms of a non-metal or metalloid to those atoms.", "Electrons between the atoms, as in an electride, count as an atom's unless the density has a maximum there.", "The values leave out spin–orbit coupling.", "The remaining notes are on the crystal's structure and ground state.", "Without a U, r²SCAN can turn an insulating sulfide or selenide with moments into a metal, as r²SCAN did GaV₄S₈ in our tests, though most such metals had no gap in HSE06 either.", "r²SCAN can give a metal moments that are too large, or that the real one lacks, and can choose the wrong order."], "caution": "The crystal's structure or ground state is in some doubt; see the notes after the results.", "values": {"mean_charges_e": {"Li": 0.9, "Mn": 1.34, "Hf": 2.27, "S": -1.24}, "charges_of_unlike_sites_e": {"S1": -1.15, "S2": {"from": -1.31, "to": -1.25}}, "mean_basin_volumes_Å3": {"Li": 3.7, "Mn": 10.4, "Hf": 11.9, "S": 26.7}}, "structure": {"cell": {"a": 7.205, "c": 18.143}, "sites": [["Li", "3a", 0, 0, 0], ["Li", "9e", 0.5, 0, 0], ["Mn", "9d", 0.5, 0, 0.5], ["Hf", "3b", 0, 0, 0.5], ["S", "6c", 0, 0, 0.2391], ["S", "18h", 0.1668, 0.8332, 0.0867]], "relaxed_in": "r²SCAN", "starting_structure": "a calculated one from the Alexandria database"}, "ground_state": {"method": "r²SCAN", "program": "our DFT code", "energy_above_hull_meV_per_atom": 28, "magnetic_order": "ferrimagnetic", "kind_of_order_is_decided_in_this_method": false}, "notes_on_the_results": {"notes": ["The remaining notes are on the crystal's structure and ground state.", "The magnetic order is undecided, since most of the net moment is that of Mn spins, alone or in chains or layers, on which the other spins' couplings largely cancel, and no order was obtained that differs only in that these alternate.", "In its magnetic order, a distortion strains the crystal by up to 1.6% and shifts atoms by up to 0.10 Å, which is averaged out in the structure that is given.", "The ground state's Fermi level lies about 0.5 eV below a gap of about 0.5 eV, with 2 holes between them for every 16 atoms."]}, "run_times": {"this_property": ["Our DFT code, r²SCAN single point with Bader charges (16 atoms, 810 k-points, spin-polarised): 2.5 min on 16 vCPUs (Intel Xeon)."]}}